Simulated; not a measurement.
{"formula": "Tl2BaRuF8", "space_group": "P2/m", "property": "Mössbauer parameters", "of": {"nucleus": "99Ru"}, "method": {"name": "r²SCAN", "program": "dft", "known_error": "In our tests its isomer shifts missed 11 measured ones by 0.06 mm/s on average, of a range of 1.9."}, "notes": ["The parameters are for atoms at rest. Velocities are for the γ ray of 89.4 keV. The coupling is eQVzz, for the excited level's tabulated quadrupole moment Q of +231 mb (Stone, IAEA, INDC(NDS)-0833, 2021).", "The hyperfine field rests on the calculated magnetic order, leaves out its orbital and dipolar parts, which can be as large, and isn't given as a value. In our tests on two oxides, with parallel spins, it was 0.9 and 2.9 times the measured one.", "The isomer shift is against Ru metal, from the density at the nucleus by a straight line that is fitted to the measured shifts of 11 sites. Four of those are complex ions, which we calculated in salts of our own choice. We haven't compared this nucleus's calculated couplings with measured ones.", "Spin–orbit coupling is left out, which can move the gradients at and beside Tl. In our tests it moved some heavy elements' by next to nothing, and Bi's in Bi₂Se₃ by over half.", "The gradients are those of the magnetic state, whose order, uneven filling of the orbitals or slight distortion can give a site a gradient or an asymmetry that the structure's symmetry forbids.", "The gradient at Ru depends on how its open d shell is filled, which spin–orbit coupling, left out here, can change. In our tests on four salts of Fe with nearly degenerate d orbitals, the splittings were mostly 1.6 to 3 times too large.", "The remaining notes are on the crystal's structure and ground state.", "The magnetic orders were compared without spin–orbit coupling, which is strong on Ru, and can change which is lowest.", "r²SCAN can choose the wrong magnetic order, or give one to a crystal that really has none."], "caution": "The crystal's structure or ground state is in some doubt; see the notes after the results.", "values": {"sites": {"Ru": {"isomer_shift_mm_per_s": -0.34, "quadrupole_coupling_mm_per_s": 1.19, "Vzz_1e21_V_per_m2": 15.4, "asymmetry": 0.25, "Vzz_axis": "towards a neighbouring F", "contact_hyperfine_field_T": null}}}, "structure": {"cell": {"a": 4.514, "b": 7.799, "c": 6.36, "beta": 95.07}, "sites": [["Tl", "2i", 0, 0.2608, 0], ["Ba", "1g", 0.5, 0, 0.5], ["Ru", "1h", 0.5, 0.5, 0.5], ["F", "2m", -0.0066, 0, 0.2602], ["F", "2n", 0.1365, 0.5, 0.3339], ["F", "4o", 0.3997, 0.3107, 0.6857]], "relaxed_in": "r²SCAN", "starting_structure": "a calculated one from the Alexandria database"}, "ground_state": {"method": "r²SCAN", "program": "dft", "energy_above_hull_meV_per_atom": 68, "magnetic_order": "antiferromagnetic"}, "notes_on_the_results": {"notes": ["At Ru the calculation gives a contact hyperfine field of size 40.6 T.", "By Löwdin's projections, Ru's d orbitals hold 5.87 electrons, and dxy + dx²−y² − (dxz + dyz)/2 − dz² is +0.70, with z along the axis of Vzz. These counts move charge from anions to cations, so they compare only between sites with like neighbours, and to about 0.03 electron. A positive imbalance makes Vzz more positive, but uneven p orbitals, which aren't counted, often outweigh it.", "The remaining notes are on the crystal's structure and ground state.", "Without a U, the gap in r²SCAN of a compound with moments on an open d shell can be several times too narrow."]}, "run_times": {"this_property": ["r²SCAN single point with electric field gradients (24 atoms, 96 k-points, spin-polarised): 43 s on 16 vCPUs (Intel Xeon).", "r²SCAN single point (24 atoms, 96 k-points, spin-polarised): 69 s on 16 vCPUs (Intel Xeon).", "Together these used 30 vCPU-minutes."]}}